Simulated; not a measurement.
{"formula": "Fe5Al3", "space_group": "Cmmm", "property": "magnetic moments under pressure", "method": {"name": "r²SCAN, from cells of slightly less and more volume with the shape and atoms relaxed, at 0 K", "program": "dft", "known_error": "In our tests of r²SCAN on three strongly magnetic metals, the net moment's fall with pressure was within 12% of the measured one in two of them, but three times too small in YFe₂, and in 29 crystals whose d ln m/d ln V was 1 or more, another meta-GGA found no magnetic order in half, and typically differed by a factor of two in the rest."}, "notes": ["The remaining notes are on the crystal's structure and ground state.", "r²SCAN puts the magnetic metals Cr, Fe and Co too low in energy beside many of their compounds, so one that has been made can seem unstable, most of all where that element is among its competing phases.", "r²SCAN can give a metal moments that are too large, or that the real one lacks, and can choose the wrong order."], "caution": "Some of these results are doubtful; see the notes after them.", "values": {"log_moment_slope_with_log_volume": 0.84, "hydrostatic_bulk_modulus_GPa": 121}, "structure": {"cell": {"a": 5.395, "b": 8.638, "c": 4.305}, "sites": [["Fe", "2a", 0, 0, 0], ["Fe", "4e", 0.25, 0.25, 0], ["Fe", "4h", 0.2557, 0, 0.5], ["Al", "2b", 0.5, 0, 0], ["Al", "4j", 0, 0.2426, 0.5]], "relaxed_in": "r²SCAN", "starting_structure": "a calculated one from the Alexandria database"}, "ground_state": {"method": "r²SCAN", "program": "dft", "energy_above_hull_meV_per_atom": 82, "magnetic_order": "ferromagnetic"}, "notes_on_the_results": {"notes": ["With 2% less and more volume (steps of 0.02 in ln V), and the shape and atoms relaxed, in the same magnetic order, the pressure changes by +2.37 and −2.47 GPa, which is a bulk modulus of 121 GPa. Each 1% of volume changes a by 0.14%, b by 0.43% and c by 0.43%.", "The integral of the spin density's size, which is 1.72 μB per atom, changes by −1.85% when squeezed and by +1.51% when stretched, so d ln m/d ln V is 0.84. The net moment changes by −0.285 and +0.205 μB per formula unit.", "In this method a strain lowers the structure's energy, so it is mechanically unstable, and these results are for it with its symmetry kept.", "The remaining notes are on the crystal's structure and ground state.", "The search of magnetic orders also led to another form, with space group Cmmm and 12.61 Å³ per atom, which is 33 meV per atom lower.", "Another structure of this formula, one built by analogy with a form of Ni₅Al₃, in space group Cmmm too, with much the same sites, lies 33 meV per atom below the crystal."]}, "run_times": {"this_property": ["r²SCAN relaxation in a fixed cell, 8 runs (8 atoms, 840 k-points, spin-polarised): from 12 s (1 step) to 23 s (4 steps) on 16 vCPUs (AMD EPYC), summing to 2.4 min."]}}